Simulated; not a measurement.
{"formula": "In2Te2Se", "space_group": "Cc", "property": "point defect", "of": {"defect": "Mg on In's site", "site": ["In", "4a", 0, 0.0895, 0]}, "method": {"name": "HSE06 supercell at one k-point, with the atoms held where r²SCAN+rVV10 left them after a search in PBEsol, and corrected for its size", "program": "VASP 6.6.1, with our DFT code for the band gap and the permittivities, and pydefect 0.10.1 for the correction", "known_error": "Only two deep acceptors' levels were checked, which were 0.06 and 0.13 eV deeper than measured."}, "notes": ["Charges from +1 to −1 were calculated, in a supercell of 50 atoms whose images lie 12.2 Å apart. There, at one mean-value k-point, away from Γ, VASP relaxed eleven defect structures with PBEsol, and then, with r²SCAN+rVV10, the best at each charge that the defect held. A relaxation stops, often at its first step in the second functional, once it is predicted to gain under 4 meV more in the first or 8 meV in the second, and that gain is counted. One that runs out of steps may have up to 50 meV left. The size correction (after Kumagai and Oba) uses a static permittivity of 10.8 to 15.1 by axis. Of two sites it is on the one that is lowest at a charge of −1, by 0.03 eV in PBEsol. Its other charges were started only there, and on another site its levels may differ.", "This Mg has no valence electron left to give once the defect's charge is −1, so at +1 the further holes are on the host's atoms. Only the nearest neighbours are listed, so longer bonds may be left out.", "The remaining notes are on the crystal's structure and ground state.", "The gap in r²SCAN+rVV10 is typically 20 to 30% too narrow, by our tests.", "With spin–orbit coupling a gap in r²SCAN+rVV10 is usually too narrow, so it needn't be nearer the real one than the gap without."], "caution": "Some of these results are doubtful; see the notes after them.", "values": {"host_band_gap_eV": 1.69, "stable_charges": [1, 0, -1], "transition_levels": [{"charges": "+1/0", "above_valence_band_eV": null, "below_conduction_band_eV": null}, {"charges": "0/-1", "above_valence_band_eV": null, "below_conduction_band_eV": null}]}, "structure": {"cell": {"a": 7.445, "b": 12.829, "c": 7.536, "beta": 109.44}, "sites": [["In", "4a", 0, 0.0895, 0], ["In", "4a", 0.046, 0.2575, 0.5094], ["Te", "4a", 0.1494, 0.2773, 0.9034], ["Te", "4a", 0.1939, 0.076, 0.3937], ["Se", "4a", 0.1397, 0.4185, 0.3629]], "relaxed_in": "r²SCAN+rVV10", "starting_structure": "a calculated one, made by putting other elements into a structure from the Materials Project or the Crystallography Open Database and relaxing it with the learned potential PET-OMat"}, "ground_state": {"method": "r²SCAN+rVV10", "program": "our DFT code", "energy_above_hull_meV_per_atom": 11, "magnetic_order": "none"}, "notes_on_the_results": {"notes": ["VASP then ran HSE06 on three of the defect's structures and on the perfect cell, with the atoms held. Those are the states that were stable in r²SCAN or might become so, and the hybrid hasn't tested any other charge. The valence-band top is the perfect cell's highest level, moved by r²SCAN's step from its k-point to the true top, and the gap of 1.7 eV is HSE06's by our DFT code. These values leave out spin–orbit coupling, which narrows the ground state's gap by 0.17 eV.", "A carrier is widely spread in the hybrid. In so small a cell its exchange with itself and the size correction then make its level too deep, so that isn't settled. In our tests such acceptors came out 0.15 to 0.35 eV deeper than measured.", "As the Fermi level rises through the gap, the defect's charge goes from +1 to 0, then −1. (+1/0) isn't settled, and came out 0.01 eV above the valence-band top and 1.68 eV below the conduction-band bottom. (0/−1) isn't settled, and came out 0.06 eV above the valence-band top and 1.63 eV below the conduction-band bottom.", "Counting from the valence-band top, the study from r²SCAN+rVV10's energies, in the same gap, has (0/−1) shallow, about 0.047 eV from the valence-band top by a hydrogen-like model.", "At a charge of −1, it has 1 Se at 2.49 Å and 3 Te at 2.81 to 2.84 Å, where In had 1 Se at 2.54 Å and 3 Te at 2.84 Å. At a charge of 0, with one unpaired electron, it has 1 Se at 2.49 Å and 3 Te at 2.82 to 2.85 Å, where In had 1 Se at 2.54 Å and 3 Te at 2.84 Å. At a charge of +1, it has 1 Se at 2.65 Å and 3 Te at 2.78 Å, where In had 1 Se at 2.54 Å and 3 Te at 2.84 Å, and lies 0.3 Å off the site, and 2 Se atoms have moved 1.0 Å off their sites, and two Se have formed a bond of 2.35 Å.", "At a charge of 0 a carrier has a wide orbital, which in so small a cell gains up to 0.08 eV too much by exchange with itself, so it may be bound that much less."]}, "run_times": {"this_property": ["Our DFT code, r²SCAN single point, 2 runs (10 atoms): 18 s (3×3×3 k-mesh) and 29 s (5×5×5 k-mesh) on 4 vCPUs.", "Our DFT code, r²SCAN single point with band energies, 3 runs (10 atoms): from 8 s (3×3×3 k-mesh, bands at 5 k-points) to 52 s (3×3×3 k-mesh, bands at 76 k-points) on 4 vCPUs, summing to 79 s.", "Our DFT code, HSE06 single point with band energies (10 atoms, 60 k-points, bands at 3 k-points): 2.7 min on 32 vCPUs (Intel Xeon).", "Our DFT code, r²SCAN DFPT Γ-point phonons, permittivity and Born charges with their ground state (10 atoms, 84 k-points, 135-point k-mesh for the density and further k-points of its own for the field's response): 7.0 min on 4 vCPUs (AMD EPYC).", "pydefect, finite-size charge corrections, 12 runs: 2 to 3 s each on 4 vCPUs (AMD EPYC), summing to 30 s.", "Its runs, timed or not, include those on the perfect crystal, and the semilocal search for the defect's structures."]}}